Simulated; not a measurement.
{"formula": "Ti4NbTe8", "space_group": "C2/m", "property": "orbital make-up of the electronic states", "method": {"name": "r²SCAN+rVV10, with Löwdin's projections of the states", "program": "our DFT code", "known_error": "In our tests on 61 crystals, our DFT code and VASP agreed within 0.05 eV on a centre and 1 point on a share nine times in ten, but another choice of orbitals often changes a share by 10 to 60% of itself, and typically moves a centre by 0.1 eV, or by 0.3 for an early metal's d and 0.7 for a metal's p."}, "notes": ["Our DFT code projects the states on free atoms' orbitals, made orthogonal by Löwdin's method, and our own script averages over energy, so counts and shares are approximate.", "A shell's centre is the mean energy of the middle 80% of its filled states, over all its element's atoms, and its marks are the means around their 10% and 90% points. Its count includes its share of the bonds, so a formally empty shell has one too.", "Energies are from the Fermi level, and states are counted down to −17 eV. A shell may have gaps between its marks, so its centre is a mean and needn't be a level. Weight in a distant band can pull a mark far out, and the centre too.", "Densities of states are of both spins, and are converged to about 5%, except beside narrow peaks and in dips. Those at the Fermi level are averaged over about 0.1 eV, so beside a steep edge they take in its tail.", "The rest of the states lies in shells that aren't named, such as most elements' outer s, or in no orbital, as between the atoms. Most metals' empty p shells aren't projected on, so their neighbours' counts and shares take in part of that weight.", "These states are calculated without spin–orbit coupling, which would split Te 5p.", "The remaining notes are on the crystal's structure and ground state.", "r²SCAN+rVV10 can give a metal moments that are too large, or that the real one lacks, and can choose the wrong order."], "caution": "The crystal's structure or ground state is in some doubt; see the notes after the results.", "values": {"filled_shells": {"Ti 3d": {"electrons_per_atom": 2.8, "centre_eV": -2.17, "lower_mark_eV": -5.5, "upper_mark_eV": -0.3}, "Nb 4d": {"electrons_per_atom": 4.3, "centre_eV": -2.32, "lower_mark_eV": null, "upper_mark_eV": -0.2}, "Te 5s": {"electrons_per_atom": 1.8, "centre_eV": -11.51, "lower_mark_eV": -12.3, "upper_mark_eV": -9.2}, "Te 5p": {"electrons_per_atom": 4.4, "centre_eV": -3.16, "lower_mark_eV": -5.0, "upper_mark_eV": -1.5}}, "states_at_the_fermi_level_per_eV_per_atom": 0.38, "mean_states_per_eV_per_atom_in_ranges_from_the_fermi_level": {"−1.5 to 0 eV": 0.46, "−0.3 to 0 eV": 0.55, "0 to 0.3 eV": 0.52, "0 to 1.5 eV": 1.01}, "shares_at_the_fermi_level_percent": {"Ti 3d": 52, "Nb 4d": 27, "Te 5p": 16, "Te 5s": 1, "the rest": 4}, "states_at_the_fermi_level_per_eV_per_atom_of_its_element": {"Ti 3d": 0.64, "Nb 4d": 1.32, "Te 5s": 0.005, "Te 5p": 0.098}}, "structure": {"cell": {"a": 12.732, "b": 7.895, "c": 9.193, "beta": 132.77}, "sites": [["Ti", "4g", 0, 0.2864, 0], ["Ti", "4i", 0.2532, 0, 0.5184], ["Nb", "2c", 0, 0, 0.5], ["Te", "4i", 0.0334, 0, 0.8379], ["Te", "4i", 0.4495, 0, 0.1775], ["Te", "8j", 0.2081, 0.2564, 0.6731]], "relaxed_in": "r²SCAN+rVV10", "starting_structure": "a calculated one, made by putting other elements into a structure from the Materials Project or the Crystallography Open Database and relaxing it with the learned potential PET-OMat"}, "ground_state": {"method": "r²SCAN+rVV10", "program": "our DFT code", "energy_above_hull_meV_per_atom": 28, "magnetic_order": "ferromagnetic", "kind_of_order_is_decided_in_this_method": false}, "notes_on_the_results": {"notes": ["Part of Nb 4d lies far down, among the s bands, which pull its lower mark down to −6.5 eV, so that isn't given as a value.", "Within 1.5 eV of the Fermi level the density of states, per eV and atom and averaged over about 0.1 eV, is highest (1.46) at +0.95 eV. Within 1.5 eV of the Fermi level it is lowest (0.26) at −0.90 eV.", "The remaining notes are on the crystal's structure and ground state.", "The magnetic order is undecided, since the lowest states are too close to rank with confidence."]}, "run_times": {"this_property": ["Our DFT code, r²SCAN+rVV10 single point with density of states (13 atoms, 6×6×6 k-mesh, 11×11×11 k-mesh for the density of states, spin-polarised): 3.2 min on 16 vCPUs (AMD EPYC)."]}}